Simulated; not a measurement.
{"formula": "Au2SbS2", "space_group": "C2/m", "property": "band gap", "method": {"name": "HSE06, without phonons or spin–orbit coupling, but for the values that name the coupling", "program": "dft", "known_error": "In our tests on 150 semiconductors to which it gave 1 to 4 eV, HSE06 missed the measured gap by 0.3 eV on average, and was up to about 1 eV too narrow in ionic ones."}, "notes": ["HSE06's band edges were sought on its k-mesh, at points where the ground state's bands lie at or near their edges, and where its own levels pointed to a narrower gap. So a place that symmetry doesn't fix is usually taken from those bands, and is only rough.", "The change that spin–orbit coupling makes to the gap is from HSE06 made self-consistent with it.", "In our tests on 16 gaps under 4 eV, HSE06 with the coupling was 0.2 eV narrower than measured on average, and it can be 1 eV narrower in an ionic crystal.", "Coordinates of k are in the reciprocal axes of the conventional cell."], "structure": {"cell": {"a": 6.506, "b": 14.528, "c": 5.139, "beta": 94.18}, "sites": [["Au", "4e", 0.25, 0.25, 0], ["Au", "4h", 0, 0.1323, 0.5], ["Sb", "4i", 0.2101, 0, 0.9407], ["S", "8j", 0.2046, 0.3746, 0.7256]], "relaxed_in": "r²SCAN+rVV10", "starting_structure": "a calculated one, made by putting other elements into a structure from the Materials Project or the Crystallography Open Database and relaxing it with the learned potential PET-OMat"}, "values": {"band_gap_eV": 1.24, "gap_type": "indirect", "valence_top_at": "zone-boundary point k = (0, 0, 0.5)", "conduction_bottom_at": "near k = (0.49, 0.1, −0.49)", "least_direct_gap_eV": 1.63, "least_direct_gap_at": "near k = (0.49, 0.1, −0.49)", "band_gap_with_spin_orbit_eV": 1.18, "least_direct_gap_with_spin_orbit_eV": 1.63}, "ground_state": {"method": "r²SCAN+rVV10", "program": "dft", "energy_above_hull_meV_per_atom": 34, "band_gap_eV": 0.77, "band_gap_with_spin_orbit_eV": 0.7, "magnetic_order": "none"}, "run_times": {"this_property": ["HSE06 single point with band energies, 2 runs (10 atoms): 21 s (20 k-points, bands at 2 k-points) and 38 s (64 k-points, bands at 7 k-points) on 16 vCPUs (AMD EPYC).", "HSE06+SOC single point with band energies (10 atoms, 20 k-points, bands at 2 k-points): 2.6 min on 16 vCPUs (AMD EPYC).", "Together these used 58 vCPU-minutes."]}}